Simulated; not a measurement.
{"series": "Loss of H from GeHₙF₄₋ₙ as a radical, in the gas", "what_changes": "the number of H ligands, n", "about": "These values are gathered from the members' own records, and the series may have further members that aren't given here. A pair of members is compared in the methods that have both. The methods disagree on it if two put it in opposite orders, each by more than any stated margin, and it's otherwise too close to tell if one is within that margin. Signs are counted likewise. A percentage is null where the mean size is within the margin. Agreement between methods doesn't show that they're right.", "quantities": [{"quantity": "the reaction's enthalpy at 298 K, in kJ/mol", "methods_and_checks": ["Single points, in Gaussian bases, on PBE0-D3(BJ) structures, with shared vibrational and spin–orbit terms. CCSD(T) is in a triple-zeta basis, with MP2's correction to quadruple zeta. A member may never have been made. The check that follows covers only the members that are marked as within it. On 36 measured main-group bond enthalpies (nearly all to H, halogens or alkyls, and none of them to Ga or In), ωB97M-V is off by a mean of 10 kJ/mol (3.1%), and passes the marks that were set beforehand."], "members": [{"member": "GeHF3", "note": "It's within the check.", "ωB97M-V": 353.2, "PBE0-D3(BJ)": 343.8, "r²SCAN-D4": 343.3, "ωB97M(2)": 359.7, "CCSD(T)": 369.8}, {"member": "GeH2F2", "note": "It's within the check.", "ωB97M-V": 345.0, "PBE0-D3(BJ)": 335.4, "r²SCAN-D4": 335.2, "ωB97M(2)": 351.8, "CCSD(T)": 358.9}, {"member": "GeH3F", "note": "It's within the check.", "ωB97M-V": 349.1, "PBE0-D3(BJ)": 339.6, "r²SCAN-D4": 340.9, "ωB97M(2)": 355.5, "CCSD(T)": 359.0}, {"member": "GeH4", "note": "It's within the check.", "ωB97M-V": 350.8, "PBE0-D3(BJ)": 341.4, "r²SCAN-D4": 343.3, "ωB97M(2)": 356.0, "CCSD(T)": 356.4}], "agreement": {"margin": 4.0, "all methods": {"on_each_member's_sign": {"agree": 4, "disagree": 0}, "on_each_pair's_order": {"agree": 1, "disagree": 0, "too_close_to_tell": 5}}, "PBE0-D3(BJ) against ωB97M-V": {"on_each_member's_sign": {"agree": 4, "disagree": 0}, "on_each_pair's_order": {"agree": 4, "disagree": 0, "too_close_to_tell": 2}, "mean_difference": -9.48, "mean_absolute_difference_as_percent_of_the_mean_size": 2.7, "mean_absolute_difference_in_changes_between_members_as_percent_of_their_mean_size": 2.7}, "r²SCAN-D4 against ωB97M-V": {"on_each_member's_sign": {"agree": 4, "disagree": 0}, "on_each_pair's_order": {"agree": 3, "disagree": 0, "too_close_to_tell": 3}, "mean_difference": -8.85, "mean_absolute_difference_as_percent_of_the_mean_size": 2.5, "mean_absolute_difference_in_changes_between_members_as_percent_of_their_mean_size": 33.5}, "ωB97M(2) against ωB97M-V": {"on_each_member's_sign": {"agree": 4, "disagree": 0}, "on_each_pair's_order": {"agree": 3, "disagree": 0, "too_close_to_tell": 3}, "mean_difference": 6.22, "mean_absolute_difference_as_percent_of_the_mean_size": 1.8, "mean_absolute_difference_in_changes_between_members_as_percent_of_their_mean_size": 18.6}, "CCSD(T) against ωB97M-V": {"on_each_member's_sign": {"agree": 4, "disagree": 0}, "on_each_pair's_order": {"agree": 2, "disagree": 0, "too_close_to_tell": 4}, "mean_difference": 11.5, "mean_absolute_difference_as_percent_of_the_mean_size": 3.3, "mean_absolute_difference_in_changes_between_members_as_percent_of_their_mean_size": 140.7}}}, {"quantity": "the length of the bond that breaks, in Å", "methods_and_checks": ["Relaxed in PBE0-D3(BJ), in the DFT code. On 33 measured gas-phase bond lengths, PBE0-D3(BJ) is off by a mean of 0.009 Å (0.5%), and passes the marks that were set beforehand."], "members": [{"member": "GeHF3", "PBE0-D3(BJ)": 1.507}, {"member": "GeH2F2", "PBE0-D3(BJ)": 1.518}, {"member": "GeH3F", "PBE0-D3(BJ)": 1.524}, {"member": "GeH4", "PBE0-D3(BJ)": 1.525}]}]}